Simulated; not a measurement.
{"formula": "ZrNi4Zn8", "space_group": "I4/mmm", "property": "plasma frequency and Fermi velocity", "method": {"name": "r²SCAN", "program": "The DFT code and BoltzTraP2 26.3.1", "known_error": "In our tests on 28 metals, its plasma frequencies missed the measured ones by 13% in the median and were mostly too high, most of all in the magnets Fe and FeSn, at 1.7 and 2.6 times the measured."}, "notes": ["BoltzTraP2 interpolated the bands from 351 irreducible k-points. The sums over the Fermi surface are at 300 K, without spin–orbit coupling. The plasma frequency is Drude's, unscreened. All electrons are taken to have one mean free path λ, which isn't calculated. Correlations that make electrons heavier are left out."], "structure": {"cell": {"a": 8.354, "c": 4.95}, "sites": [["Zr", "2a", 0, 0, 0], ["Ni", "8f", 0.25, 0.25, 0.25], ["Zn", "8i", 0.3405, 0, 0], ["Zn", "8j", 0.2818, 0.5, 0]], "relaxed_in": "r²SCAN", "starting_structure": "a calculated one from the Alexandria database"}, "values": {"plasma_frequency_eV": 3.88, "rms_fermi_velocity_1e5_m_per_s": 3.75, "resistivity_times_mean_free_path_1e-16_ohm_m2": 13.4, "lowest_plasma_frequency_eV": 3.45, "highest_plasma_frequency_eV": 4.07, "resistivity_times_mean_free_path_along_best_axis_1e-16_ohm_m2": 12.5, "resistivity_times_mean_free_path_along_worst_axis_1e-16_ohm_m2": 15.8}, "ground_state": {"method": "r²SCAN", "program": "dft", "energy_above_hull_meV_per_atom": 10, "magnetic_order": "none"}, "notes_on_the_results": {"notes": ["The plasma frequency is 4.07 eV in the ab plane and 3.45 along c, with a root mean square of 3.88. On their own k-mesh, these sums have 0.54 states per eV and atom at the Fermi level.", "The resistivity times λ is 12.5 × 10⁻¹⁶ Ω m² in the ab plane and 15.8 along c, with a harmonic mean of 13.4."]}, "run_times": {"this_property": ["r²SCAN single point with band energies (13 atoms, 256 k-points, bands at 60 k-points): 24 s on 4 vCPUs (AMD EPYC).", "r²SCAN single point with band energies, 4 runs (13 atoms, 256 k-points): from 13 s (bands at 120 k-points) to 27 s (bands at 320 k-points) on 16 vCPUs (AMD EPYC), summing to 83 s.", "BoltzTraP2, band interpolation and Boltzmann transport, 3 runs (13 atoms, 6 bands): from 3 s (60 irreducible k-points) to 4 s (351 irreducible k-points) on 4 vCPUs (AMD EPYC), summing to 11 s.", "Together these used 24 vCPU-minutes."]}}